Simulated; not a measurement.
{"material": "amorphous Si₀.₉Ga₀.₁O₁.₄₂N₀.₃₅ on Si", "family": "amorphous insulators on silicon, germanium and other cubic channels", "design": {"channel": "Si", "host": "Si", "guest": "Ga", "share": 0.1, "nitrogen": 0.2}, "what": "one periodic stack of amorphous Si₀.₉Ga₀.₁O₁.₄₂N₀.₃₅ and Si(001), with two interfaces", "formula": "Ga5N21O82Si133", "method": "A stack is periodic, with two abrupt interfaces on Si(001), and has no native oxide, interlayer, hydrogen or fixed charge. The insulator has just enough extra anions to take the electrons of the faces' cut bonds. The insulator was melted and quenched between the faces by the learned potential PET-MAD, with every mass set to 25 u, under restraints that keep the channel whole, its back bonds free of anions, the anions apart and the film unpolarised. Then r²SCAN relaxed it for up to about eight steps at one k-point, with the channel's inner planes held, and lined up the two sides by the potentials at their atoms. The insulator's edges are medians over 5 cells of the glass alone, which PET-MAD quenched and r²SCAN relaxed. They are from PBE0 with 1/ε∞ of exact exchange, in one snapshot of PET-MAD's zero-point and 300 K vibrations. The channel's edges are HSE06's at r²SCAN's lattice, with the valence edge raised as spin–orbit coupling raises r²SCAN's. The code is our DFT code, but for the channel's lattice and spin–orbit shift and the glass's ε∞, which are VASP's.", "check_against_measurements": {"summary": "This method failed its check, against internal photoemission from one group on 12 channels and photoemission from seven groups on silicon. Between channels, a change in the insulator's conduction edge over the channel's valence edge was 0.68 eV off (root mean square), where 0.5 was allowed and predicting no change gives 0.70. A change of insulator was 0.69 eV off for electrons, against 0.64, and 0.87 for holes, against 0.92. Without silica, both were about twice as far off as predicting no change. Against internal photoemission, the conduction edges of insulators other than silica lay 0.5 eV too low on silicon, on average, and 0.5 eV too high on germanium. Barriers for holes were 0.7 eV too high on average, and Al₂O₃'s and HfO₂'s on silicon 0.9 to 2.3 eV too high. Nine of the alloy channels weren't compared, SiGe among them. The channel's gap, which the barrier for electrons subtracts, is unchecked, as are the density, the permittivity and the bonds.", "properties": {}}, "caveats": ["The potential feels no long-range field, and it sets where the ions near the interface end up, and so the interface's dipole. Melting eight pairs again in r²SCAN moved their mean barriers by up to 0.7 eV, and the standard errors leave that out.", "A stack has a gap if r²SCAN gives it over 0.3 eV at its one k-point. The others are averaged in, and the mean is unsound if they are the majority.", "By our own rule, a cell is partly crystallised if its cations' strongest Bragg peak is over half a perfect crystal's. Glassy ones have 0.15 to 0.4 of it, and some lie between.", "The hybrid's gaps of these glasses can miss those of real films by about 2 eV either way. Silica's is 9.9 eV against a measured 8.9 (Afanas'ev and Stesmans, 2000)."], "against_photoemission": "This very pair wasn't compared. In the check's SiO₂ on Si, the insulator's conduction edge over the channel's valence edge is 0.11 eV below the median of 3 series of measurements (whose values span 0.2 eV), and the barrier for holes is 1.13 eV above the median of 5 series of measurements (whose values span 0.5 eV). Nitrogen moves the valence edge, and this design may miss by another amount.", "this_stack": {"electron_barrier_ev": 2.137, "hole_barrier_ev": 4.132, "r2scan_gap_at_one_k_point_ev": 0.029}, "mean_of_all_stacks": {"electron_barrier_ev": 2.432, "hole_barrier_ev": 3.837, "percent_with_a_gap": 60.0}, "partly_crystallised": false, "strongest_bragg_peak_of_the_cations": 0.229, "mean_atom_of_the_channel_faces": {"bonds_to_insulator_anions": 2.062, "bonds_to_insulator_cations": 0.062, "bonds_along_the_face": 0.0, "share_with_under_four_bonds": 0.0}, "largest_force_left_ev_angstrom": 0.111, "quench_ps": 13.8, "structure_from_learned_potential": {"lattice_angstrom": [[10.88, 0.0, 0.0], [0.0, 10.88, 0.0], [0.0, 0.0, 32.984]], "sites_fractional": [["Si", 0.976, 0.9794, 0.4114], ["Si", 0.2837, 0.2796, 0.406], ["Si", 0.9799, 0.4868, 0.417], ["Si", 0.2728, 0.789, 0.412], ["Si", 0.4856, 0.9963, 0.4125], ["Si", 0.7662, 0.2784, 0.4085], ["Si", 0.4959, 0.4791, 0.4132], ["Si", 0.7737, 0.7802, 0.4141], ["Si", 0.1247, 0.385, 0.3728], ["Si", 0.3841, 0.1317, 0.3672], ["Si", 0.123, 0.8797, 0.3703], ["Si", 0.3804, 0.6303, 0.3756], ["Si", 0.6289, 0.383, 0.3673], ["Si", 0.8763, 0.1287, 0.3712], ["Si", 0.6297, 0.8822, 0.3725], ["Si", 0.8773, 0.6311, 0.3739], ["Si", 0.0043, 0.2533, 0.3308], ["Si", 0.2512, 0.0036, 0.3295], ["Si", 0.0022, 0.7494, 0.3305], ["Si", 0.2536, 0.5075, 0.3317], ["Si", 0.5067, 0.2552, 0.3275], ["Si", 0.7512, 0.0044, 0.3301], ["Si", 0.5033, 0.7528, 0.3317], ["Si", 0.7567, 0.5087, 0.3295], ["Si", 0.125, 0.125, 0.2886], ["Si", 0.375, 0.375, 0.2886], ["Si", 0.125, 0.625, 0.2886], ["Si", 0.375, 0.875, 0.2886], ["Si", 0.625, 0.125, 0.2886], ["Si", 0.875, 0.375, 0.2886], ["Si", 0.625, 0.625, 0.2886], ["Si", 0.875, 0.875, 0.2886], ["Si", 0.0, 0.0, 0.2474], ["Si", 0.25, 0.25, 0.2474], ["Si", 0.0, 0.5, 0.2474], ["Si", 0.25, 0.75, 0.2474], ["Si", 0.5, 0.0, 0.2474], ["Si", 0.75, 0.25, 0.2474], ["Si", 0.5, 0.5, 0.2474], ["Si", 0.75, 0.75, 0.2474], ["Si", 0.125, 0.375, 0.2062], ["Si", 0.375, 0.125, 0.2062], ["Si", 0.125, 0.875, 0.2062], ["Si", 0.375, 0.625, 0.2062], ["Si", 0.625, 0.375, 0.2062], ["Si", 0.875, 0.125, 0.2062], ["Si", 0.625, 0.875, 0.2062], ["Si", 0.875, 0.625, 0.2062], ["Si", 0.0, 0.25, 0.1649], ["Si", 0.25, 0.0, 0.1649], ["Si", 0.0, 0.75, 0.1649], ["Si", 0.25, 0.5, 0.1649], ["Si", 0.5, 0.25, 0.1649], ["Si", 0.75, 0.0, 0.1649], ["Si", 0.5, 0.75, 0.1649], ["Si", 0.75, 0.5, 0.1649], ["Si", 0.125, 0.125, 0.1237], ["Si", 0.375, 0.375, 0.1237], ["Si", 0.125, 0.625, 0.1237], ["Si", 0.375, 0.875, 0.1237], ["Si", 0.625, 0.125, 0.1237], ["Si", 0.875, 0.375, 0.1237], ["Si", 0.625, 0.625, 0.1237], ["Si", 0.875, 0.875, 0.1237], ["Si", 0.9872, 0.0101, 0.0815], ["Si", 0.251, 0.2515, 0.082], ["Si", 0.9994, 0.4982, 0.0825], ["Si", 0.2568, 0.7462, 0.0839], ["Si", 0.4996, 0.0022, 0.0832], ["Si", 0.7488, 0.2506, 0.0769], ["Si", 0.4963, 0.4975, 0.0814], ["Si", 0.7469, 0.7581, 0.082], ["Si", 0.123, 0.3713, 0.0402], ["Si", 0.3754, 0.1231, 0.0416], ["Si", 0.1195, 0.8717, 0.0517], ["Si", 0.3738, 0.6218, 0.0386], ["Si", 0.6092, 0.374, 0.0361], ["Si", 0.8717, 0.1278, 0.0291], ["Si", 0.626, 0.8908, 0.0413], ["Si", 0.8813, 0.6352, 0.0439], ["Si", 0.0578, 0.2186, 0.991], ["Si", 0.2321, 0.9935, 0.0103], ["Si", 0.0151, 0.7614, 0.0033], ["Si", 0.2126, 0.5284, 0.0008], ["Si", 0.4859, 0.2304, 0.991], ["Si", 0.7051, 0.0269, 0.9909], ["Si", 0.5085, 0.661, 0.9845], ["Si", 0.7313, 0.532, 0.0076], ["Si", 0.2345, 0.3352, 0.9296], ["Ga", 0.0994, 0.2726, 0.842], ["O", 0.8341, 0.3736, 0.5042], ["O", 0.0353, 0.1246, 0.8398], ["N", 0.6943, 0.5905, 0.8928], ["O", 0.8224, 0.5442, 0.8249], ["N", 0.6885, 0.9505, 0.7543], ["Si", 0.2327, 0.9465, 0.8826], ["O", 0.3991, 0.3709, 0.6723], ["O", 0.2402, 0.769, 0.4602], ["O", 0.736, 0.3796, 0.7615], ["O", 0.0105, 0.6907, 0.8343], ["Si", 0.8227, 0.2104, 0.613], ["O", 0.1032, 0.2713, 0.946], ["O", 0.6421, 0.6499, 0.5253], ["Si", 0.4097, 0.8955, 0.568], ["Ga", 0.9089, 0.6914, 0.7071], ["N", 0.8739, 0.7169, 0.7638], ["O", 0.2251, 0.2766, 0.8032], ["Si", 0.1153, 0.5687, 0.5091], ["Si", 0.6454, 0.0726, 0.5647], ["Si", 0.9933, 0.7867, 0.5576], ["O", 0.9589, 0.5672, 0.9263], ["O", 0.3625, 0.7793, 0.685], ["O", 0.648, 0.4166, 0.6929], ["Si", 0.0905, 0.1528, 0.6377], ["Si", 0.7639, 0.284, 0.5364], ["O", 0.5278, 0.984, 0.5553], ["O", 0.6689, 0.7573, 0.8218], ["O", 0.574, 0.5489, 0.8191], ["O", 0.4449, 0.8312, 0.6105], ["Si", 0.0361, 0.4293, 0.7334], ["Si", 0.4094, 0.6861, 0.7204], ["Si", 0.1221, 0.1476, 0.4745], ["N", 0.7092, 0.3031, 0.8367], ["O", 0.7683, 0.3454, 0.6278], ["O", 0.8598, 0.7503, 0.5365], ["O", 0.0549, 0.0487, 0.4469], ["Si", 0.8382, 0.3899, 0.846], ["O", 0.456, 0.3298, 0.8359], ["Si", 0.2248, 0.5249, 0.7653], ["O", 0.1748, 0.2621, 0.6586], ["O", 0.714, 0.7766, 0.5983], ["O", 0.4195, 0.7283, 0.8237], ["O", 0.1356, 0.6854, 0.9011], ["Si", 0.553, 0.522, 0.9092], ["O", 0.5794, 0.8763, 0.6758], ["Si", 0.4164, 0.1309, 0.9121], ["N", 0.6879, 0.1483, 0.5211], ["O", 0.7721, 0.556, 0.5848], ["N", 0.1977, 0.4273, 0.7226], ["O", 0.5149, 0.9462, 0.8113], ["O", 0.0562, 0.9236, 0.5504], ["O", 0.7463, 0.9526, 0.9495], ["Si", 0.1045, 0.5914, 0.938], ["Si", 0.3329, 0.7132, 0.4949], ["O", 0.3672, 0.7981, 0.5338], ["O", 0.7003, 0.7129, 0.4511], ["N", 0.0283, 0.5112, 0.4665], ["Si", 0.7813, 0.3895, 0.7131], ["Si", 0.429, 0.5806, 0.832], ["O", 0.2893, 0.0811, 0.8858], ["O", 0.3264, 0.8458, 0.8986], ["N", 0.8784, 0.8783, 0.4285], ["Si", 0.9541, 0.624, 0.7952], ["O", 0.437, 0.5625, 0.8807], ["O", 0.9782, 0.7629, 0.6053], ["N", 0.1144, 0.6477, 0.9858], ["O", 0.2843, 0.903, 0.9738], ["O", 0.4646, 0.7018, 0.4728], ["O", 0.2936, 0.6468, 0.747], ["O", 0.8791, 0.9445, 0.8257], ["O", 0.5878, 0.1786, 0.7819], ["O", 0.0285, 0.2562, 0.4845], ["O", 0.4744, 0.2504, 0.4981], ["Si", 0.972, 0.0076, 0.8573], ["Si", 0.9131, 0.1787, 0.7373], ["Si", 0.5725, 0.2904, 0.8637], ["O", 0.0162, 0.2834, 0.7442], ["Si", 0.6917, 0.6158, 0.8409], ["O", 0.8187, 0.2436, 0.7046], ["O", 0.8278, 0.1621, 0.7778], ["N", 0.0651, 0.5364, 0.7724], ["N", 0.2087, 0.0897, 0.5123], ["Ga", 0.3625, 0.1279, 0.4893], ["O", 0.3225, 0.1954, 0.7169], ["O", 0.1227, 0.1324, 0.5901], ["O", 0.8723, 0.3788, 0.4215], ["N", 0.2262, 0.3401, 0.8778], ["O", 0.9746, 0.0467, 0.7272], ["O", 0.1396, 0.0934, 0.99], ["O", 0.5637, 0.4814, 0.6244], ["Si", 0.6001, 0.6418, 0.478], ["Si", 0.7167, 0.2566, 0.7877], ["N", 0.518, 0.7656, 0.7499], ["N", 0.3767, 0.2479, 0.9452], ["O", 0.5044, 0.5404, 0.9546], ["O", 0.6572, 0.3657, 0.5584], ["O", 0.9638, 0.3597, 0.8252], ["O", 0.2413, 0.2057, 0.4481], ["O", 0.6815, 0.2293, 0.446], ["Si", 0.5897, 0.1708, 0.4801], ["O", 0.2908, 0.9767, 0.577], ["Si", 0.8208, 0.5176, 0.9201], ["O", 0.4629, 0.0073, 0.9346], ["O", 0.3743, 0.897, 0.4138], ["O", 0.3864, 0.3783, 0.4218], ["Si", 0.0802, 0.9577, 0.7054], ["O", 0.9454, 0.1839, 0.6391], ["O", 0.6065, 0.1406, 0.9792], ["O", 0.7666, 0.4771, 0.9628], ["O", 0.0365, 0.8184, 0.7039], ["O", 0.5813, 0.3775, 0.903], ["O", 0.5287, 0.157, 0.8805], ["N", 0.3141, 0.501, 0.809], ["O", 0.067, 0.4482, 0.5351], ["O", 0.3779, 0.0081, 0.6659], ["N", 0.22, 0.4829, 0.9489], ["O", 0.1073, 0.023, 0.6614], ["Ga", 0.8389, 0.7496, 0.6372], ["Si", 0.3367, 0.0507, 0.7116], ["Si", 0.4379, 0.8739, 0.6567], ["Si", 0.531, 0.7978, 0.8018], ["O", 0.8731, 0.2436, 0.5667], ["Si", 0.5713, 0.0355, 0.7763], ["Si", 0.6882, 0.4402, 0.6003], ["O", 0.847, 0.3951, 0.8941], ["O", 0.4876, 0.774, 0.9531], ["O", 0.0842, 0.6959, 0.5316], ["Si", 0.2709, 0.3182, 0.6929], ["Si", 0.5837, 0.8831, 0.7241], ["O", 0.4738, 0.0097, 0.7361], ["Si", 0.8828, 0.9077, 0.9326], ["Si", 0.1632, 0.0276, 0.5579], ["O", 0.2653, 0.5812, 0.504], ["O", 0.9167, 0.026, 0.9026], ["Si", 0.3934, 0.8798, 0.9423], ["O", 0.4804, 0.5806, 0.696], ["O", 0.5751, 0.5098, 0.4548], ["N", 0.712, 0.1019, 0.6071], ["Si", 0.0318, 0.7618, 0.8765], ["N", 0.9713, 0.8617, 0.9693], ["O", 0.6509, 0.6593, 0.9984], ["O", 0.8984, 0.7955, 0.8962], ["Ga", 0.8154, 0.8651, 0.7838], ["Si", 0.5211, 0.4581, 0.6716], ["N", 0.0991, 0.9043, 0.8654], ["Si", 0.9816, 0.3903, 0.4986], ["O", 0.218, 0.9765, 0.7278], ["Si", 0.7441, 0.6866, 0.5606], ["Si", 0.309, 0.3566, 0.8333], ["N", 0.9078, 0.4872, 0.7087], ["N", 0.5023, 0.0521, 0.4604]]}, "structure_after_r2scan": {"lattice_angstrom": [[10.88, 0.0, 0.0], [0.0, 10.88, 0.0], [0.0, 0.0, 32.984]], "sites_fractional": [["Si", 0.9744, 0.9739, 0.412], ["Si", 0.2833, 0.2756, 0.407], ["Si", 0.9783, 0.4791, 0.4168], ["Si", 0.2717, 0.7819, 0.4118], ["Si", 0.4822, 0.9901, 0.4123], ["Si", 0.7648, 0.273, 0.4091], ["Si", 0.4947, 0.4726, 0.4133], ["Si", 0.7711, 0.7761, 0.415], ["Si", 0.1241, 0.3798, 0.3731], ["Si", 0.3817, 0.1279, 0.3677], ["Si", 0.1215, 0.8748, 0.3708], ["Si", 0.3807, 0.6256, 0.3756], ["Si", 0.6282, 0.3781, 0.3676], ["Si", 0.8749, 0.1246, 0.3719], ["Si", 0.6279, 0.879, 0.3729], ["Si", 0.8762, 0.6274, 0.3749], ["Si", 0.0018, 0.2502, 0.3309], ["Si", 0.2486, 0.0006, 0.3298], ["Si", 0.9996, 0.7468, 0.3306], ["Si", 0.2525, 0.5043, 0.3318], ["Si", 0.5043, 0.252, 0.3278], ["Si", 0.7496, 0.0019, 0.3303], ["Si", 0.5022, 0.751, 0.3316], ["Si", 0.755, 0.5065, 0.3299], ["Si", 0.125, 0.125, 0.2886], ["Si", 0.375, 0.375, 0.2886], ["Si", 0.125, 0.625, 0.2886], ["Si", 0.375, 0.875, 0.2886], ["Si", 0.625, 0.125, 0.2886], ["Si", 0.875, 0.375, 0.2886], ["Si", 0.625, 0.625, 0.2886], ["Si", 0.875, 0.875, 0.2886], ["Si", 0.0, 0.0, 0.2474], ["Si", 0.25, 0.25, 0.2474], ["Si", 0.0, 0.5, 0.2474], ["Si", 0.25, 0.75, 0.2474], ["Si", 0.5, 0.0, 0.2474], ["Si", 0.75, 0.25, 0.2474], ["Si", 0.5, 0.5, 0.2474], ["Si", 0.75, 0.75, 0.2474], ["Si", 0.125, 0.375, 0.2062], ["Si", 0.375, 0.125, 0.2062], ["Si", 0.125, 0.875, 0.2062], ["Si", 0.375, 0.625, 0.2062], ["Si", 0.625, 0.375, 0.2062], ["Si", 0.875, 0.125, 0.2062], ["Si", 0.625, 0.875, 0.2062], ["Si", 0.875, 0.625, 0.2062], ["Si", 0.0, 0.25, 0.1649], ["Si", 0.25, 0.0, 0.1649], ["Si", 0.0, 0.75, 0.1649], ["Si", 0.25, 0.5, 0.1649], ["Si", 0.5, 0.25, 0.1649], ["Si", 0.75, 0.0, 0.1649], ["Si", 0.5, 0.75, 0.1649], ["Si", 0.75, 0.5, 0.1649], ["Si", 0.125, 0.125, 0.1237], ["Si", 0.375, 0.375, 0.1237], ["Si", 0.125, 0.625, 0.1237], ["Si", 0.375, 0.875, 0.1237], ["Si", 0.625, 0.125, 0.1237], ["Si", 0.875, 0.375, 0.1237], ["Si", 0.625, 0.625, 0.1237], ["Si", 0.875, 0.875, 0.1237], ["Si", 0.9885, 0.0072, 0.0817], ["Si", 0.2529, 0.2484, 0.0826], ["Si", 0.0011, 0.4952, 0.0825], ["Si", 0.2574, 0.7439, 0.0843], ["Si", 0.502, 0.9987, 0.0835], ["Si", 0.7489, 0.2477, 0.0772], ["Si", 0.4971, 0.4949, 0.0815], ["Si", 0.7516, 0.7516, 0.0823], ["Si", 0.1223, 0.3638, 0.0407], ["Si", 0.3736, 0.1156, 0.0425], ["Si", 0.1151, 0.8626, 0.0521], ["Si", 0.3689, 0.6141, 0.0391], ["Si", 0.6069, 0.3663, 0.0367], ["Si", 0.8709, 0.123, 0.0295], ["Si", 0.635, 0.8891, 0.043], ["Si", 0.8821, 0.6281, 0.043], ["Si", 0.0562, 0.2098, 0.9931], ["Si", 0.2305, 0.9852, 0.0125], ["Si", 0.0151, 0.7525, 0.0026], ["Si", 0.211, 0.5179, 0.0013], ["Si", 0.4842, 0.2189, 0.9917], ["Si", 0.7078, 0.0203, 0.9908], ["Si", 0.5042, 0.6486, 0.9858], ["Si", 0.7283, 0.5235, 0.009], ["Si", 0.2319, 0.3202, 0.9303], ["Ga", 0.0983, 0.252, 0.8422], ["O", 0.8345, 0.3626, 0.5052], ["O", 0.0413, 0.1012, 0.8368], ["N", 0.6904, 0.5765, 0.8925], ["O", 0.8183, 0.5236, 0.8252], ["N", 0.6899, 0.9287, 0.7516], ["Si", 0.2299, 0.9283, 0.8828], ["O", 0.4009, 0.3506, 0.6726], ["O", 0.2363, 0.756, 0.4598], ["O", 0.7386, 0.3588, 0.7618], ["O", 0.0043, 0.6706, 0.834], ["Si", 0.8234, 0.1934, 0.6123], ["O", 0.1004, 0.2582, 0.9474], ["O", 0.6399, 0.6365, 0.5255], ["Si", 0.4079, 0.8801, 0.5671], ["Ga", 0.9102, 0.6676, 0.7055], ["N", 0.875, 0.6946, 0.7621], ["O", 0.2235, 0.2604, 0.8034], ["Si", 0.1136, 0.5585, 0.5084], ["Si", 0.6456, 0.0573, 0.5642], ["Si", 0.9929, 0.7756, 0.5569], ["O", 0.956, 0.55, 0.9269], ["O", 0.3622, 0.7552, 0.6839], ["O", 0.6476, 0.3913, 0.6938], ["Si", 0.0896, 0.1369, 0.6374], ["Si", 0.7662, 0.2681, 0.5358], ["O", 0.5284, 0.9673, 0.5561], ["O", 0.6687, 0.7374, 0.8205], ["O", 0.5701, 0.5304, 0.8195], ["O", 0.4408, 0.8093, 0.6089], ["Si", 0.0373, 0.4063, 0.7336], ["Si", 0.4098, 0.664, 0.7196], ["Si", 0.1231, 0.139, 0.4749], ["N", 0.7061, 0.2837, 0.8372], ["O", 0.7731, 0.3299, 0.628], ["O", 0.8573, 0.7403, 0.5374], ["O", 0.054, 0.0417, 0.4476], ["Si", 0.8343, 0.3719, 0.847], ["O", 0.4536, 0.3114, 0.8356], ["Si", 0.2256, 0.5035, 0.7654], ["O", 0.1735, 0.2459, 0.6587], ["O", 0.7121, 0.7576, 0.5994], ["O", 0.4188, 0.7133, 0.8234], ["O", 0.1315, 0.6663, 0.9003], ["Si", 0.5492, 0.5091, 0.9092], ["O", 0.5782, 0.8502, 0.6742], ["Si", 0.4121, 0.1165, 0.9127], ["N", 0.6886, 0.1338, 0.5212], ["O", 0.7739, 0.5418, 0.585], ["N", 0.199, 0.4041, 0.7235], ["O", 0.5205, 0.9278, 0.8098], ["O", 0.0546, 0.9132, 0.5513], ["O", 0.7476, 0.9453, 0.9495], ["Si", 0.1021, 0.5754, 0.9381], ["Si", 0.33, 0.7003, 0.4939], ["O", 0.3629, 0.7849, 0.5331], ["O", 0.6984, 0.7096, 0.4526], ["N", 0.0266, 0.5017, 0.4668], ["Si", 0.7824, 0.3663, 0.7131], ["Si", 0.4259, 0.5655, 0.8321], ["O", 0.2871, 0.0627, 0.8863], ["O", 0.321, 0.8301, 0.9017], ["N", 0.8739, 0.8764, 0.4301], ["Si", 0.9548, 0.6041, 0.7941], ["O", 0.4327, 0.5496, 0.881], ["O", 0.9806, 0.7478, 0.6048], ["N", 0.1127, 0.6361, 0.9855], ["O", 0.2838, 0.8932, 0.9767], ["O", 0.4629, 0.6908, 0.4729], ["O", 0.2946, 0.6249, 0.7467], ["O", 0.8801, 0.9207, 0.8238], ["O", 0.5893, 0.1576, 0.7808], ["O", 0.0301, 0.2464, 0.4866], ["O", 0.4768, 0.2397, 0.5003], ["Si", 0.9725, 0.9876, 0.8548], ["Si", 0.9138, 0.1566, 0.7384], ["Si", 0.5689, 0.2742, 0.8639], ["O", 0.0167, 0.2613, 0.7453], ["Si", 0.6887, 0.5975, 0.8404], ["O", 0.8191, 0.2197, 0.7057], ["O", 0.8286, 0.1413, 0.7792], ["N", 0.0656, 0.5139, 0.7727], ["N", 0.2101, 0.0787, 0.5124], ["Ga", 0.3633, 0.1203, 0.4889], ["O", 0.3224, 0.1726, 0.7157], ["O", 0.1242, 0.1174, 0.5905], ["O", 0.8708, 0.3723, 0.4234], ["N", 0.2244, 0.3203, 0.8784], ["O", 0.9757, 0.024, 0.7289], ["O", 0.1376, 0.0846, 0.9925], ["O", 0.569, 0.4641, 0.6252], ["Si", 0.5992, 0.6329, 0.4777], ["Si", 0.7168, 0.2364, 0.7881], ["N", 0.5174, 0.7452, 0.749], ["N", 0.3731, 0.2328, 0.9463], ["O", 0.5035, 0.53, 0.9549], ["O", 0.6599, 0.3483, 0.5591], ["O", 0.9611, 0.3389, 0.8277], ["O", 0.2418, 0.2001, 0.4493], ["O", 0.6831, 0.224, 0.4476], ["Si", 0.5901, 0.161, 0.4802], ["O", 0.2913, 0.9633, 0.5772], ["Si", 0.8163, 0.5047, 0.9203], ["O", 0.4606, 0.9949, 0.9359], ["O", 0.3712, 0.8912, 0.4163], ["O", 0.3851, 0.3736, 0.4242], ["Si", 0.0811, 0.9385, 0.7051], ["O", 0.9442, 0.1648, 0.6395], ["O", 0.6056, 0.1307, 0.9799], ["O", 0.761, 0.4713, 0.9635], ["O", 0.034, 0.8002, 0.7031], ["O", 0.575, 0.364, 0.9028], ["O", 0.5256, 0.1419, 0.8816], ["N", 0.3113, 0.4842, 0.81], ["O", 0.0638, 0.441, 0.5357], ["O", 0.3782, 0.9839, 0.6649], ["N", 0.217, 0.468, 0.9496], ["O", 0.1084, 0.0092, 0.6624], ["Ga", 0.8413, 0.7247, 0.6352], ["Si", 0.3368, 0.0281, 0.71], ["Si", 0.4366, 0.8493, 0.655], ["Si", 0.5313, 0.7787, 0.8006], ["O", 0.8748, 0.2264, 0.5665], ["Si", 0.5741, 0.015, 0.7738], ["Si", 0.6924, 0.4236, 0.6001], ["O", 0.8388, 0.3796, 0.8952], ["O", 0.4861, 0.7653, 0.9558], ["O", 0.0828, 0.6866, 0.5307], ["Si", 0.2722, 0.2976, 0.6925], ["Si", 0.5838, 0.8601, 0.7221], ["O", 0.474, 0.9884, 0.7347], ["Si", 0.8823, 0.8956, 0.9317], ["Si", 0.1647, 0.015, 0.5572], ["O", 0.2639, 0.569, 0.5045], ["O", 0.9155, 0.0095, 0.8999], ["Si", 0.3902, 0.8689, 0.9445], ["O", 0.4839, 0.5577, 0.6969], ["O", 0.5768, 0.501, 0.4547], ["N", 0.7114, 0.0863, 0.607], ["Si", 0.0276, 0.7431, 0.876], ["N", 0.9716, 0.854, 0.9688], ["O", 0.6455, 0.6501, 0.0011], ["O", 0.8957, 0.7788, 0.8966], ["Ga", 0.8192, 0.8459, 0.7804], ["Si", 0.5237, 0.4367, 0.6716], ["N", 0.0973, 0.8837, 0.8649], ["Si", 0.9814, 0.3809, 0.4987], ["O", 0.2194, 0.9535, 0.7276], ["Si", 0.7423, 0.6719, 0.5602], ["Si", 0.3068, 0.3395, 0.8338], ["N", 0.9088, 0.4638, 0.7092], ["N", 0.5023, 0.0442, 0.4605]]}, "definitions": "The barrier for holes is the channel's valence edge less the insulator's, and that for electrons is the insulator's conduction edge less the channel's. By our own rule, the glass's valence edge passes over one filled level for every 20 anions, which in oxides usually puts it 0.2 to 0.7 eV under the highest, and with nitrogen can put it further. Its conduction edge passes over up to as many empty levels that are spread over fewer than ten atoms.", "run_times": ["r²SCAN and HSE06 on the channel's crystal in our DFT code (8 atoms): 26 s on 16 vCPUs (Intel Xeon).", "melt, quench and vibrations of the glass with PET-MAD, 6 runs (119 atoms): 2,761 to 3,071 s each on 4 vCPUs (AMD EPYC).", "r²SCAN relaxation of the glass in our DFT code, 5 runs (119 atoms): 201 to 391 s each on 16 vCPUs (Intel Xeon).", "levels of the glass in our DFT code, once with HSE06 and twice with dielectric-dependent PBE0, 5 runs (119 atoms): 186 to 902 s each on 16 vCPUs (AMD EPYC, Intel Xeon).", "r²SCAN relaxation of the glass in our DFT code, with no result: 1,004 s on 16 vCPUs (Intel Xeon).", "melt and quench of the insulator on the channel with PET-MAD, 10 runs (241 atoms): 746 to 1,467 s each on 16 vCPUs (AMD EPYC, Intel Xeon).", "r²SCAN relaxation of the stack in our DFT code, 10 runs (241 atoms): 98 to 322 s each on 16 vCPUs (AMD EPYC, Intel Xeon)."]}